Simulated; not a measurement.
{"material": "amorphous SiO₂/largely crystalline HfO₂ with an oxide layer of 75% Pr and 25% P", "family": "dipole layers between amorphous silica and largely crystalline hafnia", "design": {"dopant": "Pr", "codopant": "P", "share": 25}, "added_cations_1e14_per_cm2": {"P": 1.81, "Pr": 5.44}, "method": "Learned potentials made this structure. NEP89 quenched the two films, and PET-MAD relaxed them, and then, with every mass set to 25 u, melted the middle of the stack at 5000 K, held it at 3200 K for 4.5 ps, cooled it to 1400 K in 9 ps and then to 100 K, and relaxed it. r²SCAN in our DFT code at 500 eV (PAW, Γ point, dipole correction) then relaxed it for up to 12 steps, towards 0.12 eV/Å. Atoms tagged 0 stayed where the potentials put them, and those tagged 2 moved as one body. The undoped stacks' and crystalline oxides' values were calculated beforehand in our DFT code, with the same PAW files. A threshold shift is the vacuum step of a blank, which is the same stack with a layer of HfO₂, less this stack's. The learned potential is poor for open 4f shells, so it melted La in place of Pr, and only the DFT relaxation tells the two apart. There Pr is trivalent, with its 4f electrons held in the core, so their levels are left out of the gap. In trials with P alone, no chain of bonds joined the silica to the hafnia in 3 of 16 cells. The shift of such a cell is that of two separate faces with the oxide between them, and not of a bonded gate stack.", "check_against_measurements": "This method missed its check: for six elements, differences between mean shifts were 0.32 V off, where 0.25 was allowed and predicting no change gives 0.44. That supports a large change's direction, and not its size. The other quantities are unchecked. No measured shift was compared for P. No measured shift was compared for Pr.", "limits": "There is no silicon channel, gate metal or fixed charge, and the layer was put at the interface by hand. The potentials have no explicit long-range electrostatics. PET-MAD's energies favour large dipoles more than r²SCAN's do, so it probably exaggerates differences between layers. The slab's free faces can set its gap. The melt's height is fixed by an assumed volume for each oxide, which the added thickness mostly repeats.", "note": "This is one small glass. Its step scatters from glass to glass by 0.6 to 1.2 V, depending on the layer, so only the mean of many is a prediction. A state's shares are as our DFT code divides it among the atoms, and another division would give other shares.", "caution": "Some of these results are doubtful; see the notes after them.", "zero_of_the_shifts": "The blank only adds HfO₂ to HfO₂, which should shift nothing, yet its vacuum step lies 0.26 ± 0.05 V from that of the stack with no layer, for an unknown cause. So the zero of these shifts is unsure by about that much, and those from the blank were mostly more negative than the measured ones.", "threshold_shift_of_all_cells_V": {"mean": -0.484, "standard_error": 0.085, "cells": 127, "mean_from_the_stack_with_no_layer": -0.223}, "r2SCAN": {"vacuum_step_hafnia_less_silica_eV": -1.321, "slab_gap_eV": 4.417, "highest_filled_state_shares": {"Si": 0.02, "O": 0.95, "Hf": 0.02, "Pr": 0.01, "P": 0.0}, "lowest_empty_state_shares": {"Si": 0.0, "O": 0.4, "Hf": 0.59, "Pr": 0.01, "P": 0.0}, "threshold_shift_V": -0.544, "largest_force_left_eV_per_angstrom": 0.219, "dopants": {"P": {"effective_coordination_number": 3.97, "oxygen_bond_angstrom": 1.54, "share_of_its_oxygens_on_Si": 0.25, "share_of_its_oxygens_on_Hf": 0.38}, "Pr": {"effective_coordination_number": 5.35, "oxygen_bond_angstrom": 2.403, "share_of_its_oxygens_on_Si": 0.38, "share_of_its_oxygens_on_Hf": 0.54}}, "Si_O_Si_bridges": 41, "oxygens_on_one_Si": 14, "O_O_bonds": 0}, "structure_from_the_learned_potentials": {"cell_angstrom": [10.5, 10.5, 30.0], "elements": "Si O O O O Si O Si O O O O O O O O Si O O O O Si Si O Si Si Si Si O O O O O O O O O Si O O O Si Si O O O Si O Si Si Si Si O O Si O O O O O O O Si Si O O Si Si O Si O O O O O O O Hf O O O O O O Hf Hf Hf Hf Hf Hf Hf O O Hf Hf Hf Hf Hf Hf Hf Hf Hf Hf O O O O O Hf O O O Hf O O Hf O O O O O O O O O O O O O Hf O O Hf O O O O O Hf O O O O O O O O O O Pr O Pr O P Pr O O Pr O Pr O O Pr O P O", "tags": "0000011001100101111111111000100010000001101111100111010010010100111111102211121211121211122221211111122122122111212211122212221222112222111221121111111111111111111111", "positions_angstrom": [[9.438, 1.567, 7.5], [3.667, 6.087, 7.66], [10.252, 8.343, 5.88], [7.912, 2.169, 7.653], [0.241, 3.894, 8.781], [3.487, 0.171, 13.665], [3.092, 3.871, 15.531], [0.986, 3.529, 7.408], [6.335, 0.138, 7.415], [7.216, 5.797, 11.668], [6.125, 1.165, 11.943], [3.45, 8.221, 9.183], [4.907, 9.695, 5.523], [1.621, 2.243, 10.59], [9.073, 8.654, 8.379], [10.029, 6.755, 14.981], [1.17, 6.99, 14.988], [6.756, 3.461, 11.018], [1.062, 5.583, 10.657], [7.397, 1.458, 14.467], [4.833, 0.935, 14.205], [6.495, 6.93, 10.8], [7.911, 4.323, 11.756], [1.309, 8.18, 13.885], [10.281, 5.012, 9.852], [6.342, 1.71, 7.77], [2.511, 9.424, 8.593], [1.383, 8.343, 6.083], [2.22, 3.424, 12.983], [2.467, 2.821, 7.53], [5.47, 8.047, 7.463], [5.261, 2.635, 6.954], [7.643, 7.696, 15.771], [9.355, 0.16, 6.719], [1.267, 4.969, 6.734], [10.402, 2.577, 6.644], [9.43, 6.233, 9.12], [3.481, 10.419, 5.935], [10.253, 1.352, 8.894], [1.785, 10.241, 9.756], [5.44, 6.511, 9.618], [2.72, 5.62, 6.413], [5.457, 8.526, 13.205], [9.254, 4.271, 10.869], [5.814, 1.766, 9.328], [6.6, 9.647, 13.457], [2.678, 2.415, 11.794], [7.583, 8.795, 6.134], [6.082, 9.27, 6.599], [5.691, 2.294, 10.843], [6.328, 0.788, 13.496], [9.172, 7.738, 9.694], [2.229, 6.995, 5.649], [8.228, 3.91, 13.26], [9.071, 9.065, 6.79], [2.196, 9.582, 5.364], [1.894, 5.799, 14.045], [1.453, 8.596, 7.689], [3.56, 4.339, 5.746], [7.642, 7.906, 10.271], [3.37, 10.364, 7.575], [10.282, 8.081, 10.811], [4.518, 7.212, 8.472], [3.714, 2.834, 6.433], [10.397, 0.41, 11.443], [2.453, 0.046, 14.849], [1.959, 4.182, 14.419], [8.82, 6.461, 16.003], [5.526, 7.704, 11.851], [0.676, 0.945, 10.178], [4.168, 2.768, 11.225], [3.457, 1.497, 5.504], [0.248, 9.783, 22.609], [3.752, 2.009, 22.817], [1.829, 0.556, 20.642], [0.031, 3.325, 18.923], [7.212, 8.685, 18.906], [7.251, 0.537, 24.198], [4.284, 3.772, 18.689], [7.247, 9.782, 22.611], [2.07, 3.82, 20.907], [5.503, 5.929, 20.839], [8.939, 3.372, 20.956], [5.499, 6.944, 24.629], [7.223, 4.803, 20.529], [3.75, 0.535, 24.197], [9.135, 3.159, 14.902], [7.239, 10.008, 20.524], [1.968, 7.621, 18.603], [1.999, 8.374, 23.094], [9.0, 3.127, 23.113], [8.998, 4.501, 24.583], [2.0, 1.687, 24.633], [8.798, 7.383, 19.238], [5.499, 8.374, 23.093], [8.922, 2.156, 19.262], [0.248, 9.923, 20.5], [5.464, 2.025, 19.29], [5.402, 7.371, 19.323], [3.88, 4.711, 20.467], [3.57, 10.087, 20.459], [7.248, 5.793, 24.208], [3.748, 5.794, 24.208], [5.515, 8.585, 20.927], [8.998, 6.942, 24.629], [5.498, 9.748, 24.56], [9.039, 5.873, 20.548], [1.997, 4.501, 24.582], [5.5, 3.125, 23.114], [2.754, 0.898, 12.431], [5.475, 0.595, 20.75], [10.188, 0.496, 18.533], [0.249, 5.793, 24.207], [7.036, 6.099, 18.918], [3.747, 4.533, 22.628], [0.25, 0.537, 24.197], [3.867, 8.825, 18.736], [8.872, 8.63, 20.979], [1.65, 9.667, 17.61], [0.248, 4.535, 22.627], [5.499, 4.502, 24.582], [7.25, 4.535, 22.627], [2.071, 8.517, 20.785], [0.249, 2.012, 22.818], [9.002, 9.746, 24.562], [1.998, 6.943, 24.627], [5.634, 1.875, 17.142], [3.749, 7.257, 22.812], [0.248, 7.256, 22.81], [8.999, 8.372, 23.094], [7.253, 0.877, 18.923], [5.485, 3.367, 20.958], [2.001, 3.126, 23.113], [9.0, 1.686, 24.635], [7.249, 7.256, 22.811], [7.251, 2.011, 22.819], [1.12, 5.796, 19.131], [3.76, 1.035, 18.955], [0.224, 4.608, 20.465], [5.502, 1.686, 24.636], [2.0, 9.748, 24.562], [0.108, 8.35, 19.135], [9.037, 0.681, 20.699], [3.744, 9.782, 22.609], [5.515, 6.811, 16.908], [1.416, 1.518, 16.999], [7.214, 3.432, 18.999], [9.344, 6.671, 17.476], [5.746, 9.245, 16.238], [1.729, 7.383, 11.628], [8.09, 5.043, 15.776], [1.874, 3.876, 17.511], [3.593, 6.35, 19.217], [6.083, 7.794, 15.915], [7.667, 0.352, 16.637], [8.579, 2.437, 16.795], [1.774, 7.036, 16.516], [0.18, 10.328, 13.605], [10.135, 10.288, 16.175], [6.218, 4.148, 16.958], [10.186, 1.816, 14.105], [5.518, 7.474, 14.481], [3.76, 0.233, 16.852], [0.536, 3.999, 15.266], [0.597, 0.251, 17.273], [3.989, 9.205, 13.124]]}, "structure_after_r2SCAN": {"cell_angstrom": [10.5, 10.5, 30.0], "elements": "Si O O O O Si O Si O O O O O O O O Si O O O O Si Si O Si Si Si Si O O O O O O O O O Si O O O Si Si O O O Si O Si Si Si Si O O Si O O O O O O O Si Si O O Si Si O Si O O O O O O O Hf O O O O O O Hf Hf Hf Hf Hf Hf Hf O O Hf Hf Hf Hf Hf Hf Hf Hf Hf Hf O O O O O Hf O O O Hf O O Hf O O O O O O O O O O O O O Hf O O Hf O O O O O Hf O O O O O O O O O O Pr O Pr O P Pr O O Pr O Pr O O Pr O P O", "tags": "0000011001100101111111111000100010000001101111100111010010010100111111102211121211121211122221211111122122122111212211122212221222112222111221121111111111111111111111", "positions_angstrom": [[9.438, 1.567, 7.5], [3.667, 6.087, 7.66], [10.252, 8.343, 5.88], [7.912, 2.169, 7.653], [0.241, 3.894, 8.781], [3.158, 0.066, 13.375], [2.995, 3.944, 15.443], [0.986, 3.529, 7.408], [6.335, 0.138, 7.415], [7.146, 5.759, 11.651], [5.837, 1.16, 11.872], [3.45, 8.221, 9.183], [4.907, 9.695, 5.523], [1.581, 2.337, 10.484], [9.073, 8.654, 8.379], [9.558, 6.452, 14.769], [0.672, 6.859, 14.816], [6.774, 3.391, 10.975], [1.073, 5.557, 10.63], [7.079, 1.24, 14.349], [4.497, 0.68, 14.11], [6.444, 6.848, 10.719], [7.876, 4.296, 11.726], [0.774, 8.076, 13.751], [10.279, 5.008, 9.851], [6.342, 1.71, 7.77], [2.511, 9.424, 8.593], [1.383, 8.343, 6.083], [2.163, 3.39, 12.942], [2.467, 2.821, 7.53], [5.47, 8.047, 7.463], [5.261, 2.635, 6.954], [7.174, 7.576, 15.536], [9.355, 0.16, 6.719], [1.267, 4.969, 6.734], [10.402, 2.577, 6.644], [9.43, 6.233, 9.12], [3.481, 10.419, 5.935], [10.253, 1.352, 8.894], [1.794, 10.265, 9.735], [5.472, 6.395, 9.494], [2.72, 5.62, 6.413], [5.115, 8.411, 12.958], [9.243, 4.294, 10.88], [5.758, 1.764, 9.296], [6.272, 9.504, 13.222], [2.661, 2.51, 11.661], [7.583, 8.795, 6.134], [6.082, 9.27, 6.599], [5.597, 2.347, 10.782], [5.989, 0.637, 13.377], [9.12, 7.727, 9.687], [2.229, 6.995, 5.649], [8.125, 3.867, 13.234], [9.071, 9.065, 6.79], [2.196, 9.582, 5.364], [1.587, 5.753, 13.922], [1.453, 8.596, 7.689], [3.56, 4.339, 5.746], [7.579, 7.871, 10.248], [3.37, 10.364, 7.575], [10.165, 8.127, 10.843], [4.518, 7.212, 8.472], [3.714, 2.834, 6.433], [10.428, 0.448, 11.398], [1.991, -0.04, 14.426], [1.816, 4.169, 14.345], [8.31, 6.294, 15.806], [5.315, 7.582, 11.638], [0.707, 0.983, 10.143], [4.122, 2.994, 11.105], [3.457, 1.497, 5.504], [-0.296, 9.823, 22.24], [3.209, 2.049, 22.448], [1.262, 0.625, 20.265], [-0.464, 3.329, 18.58], [6.76, 8.806, 18.492], [6.707, 0.577, 23.829], [3.79, 3.87, 18.328], [6.703, 9.823, 22.242], [1.563, 3.8, 20.523], [4.984, 5.958, 20.515], [8.373, 3.406, 20.565], [4.955, 6.984, 24.26], [6.705, 4.826, 20.145], [3.207, 0.575, 23.827], [8.971, 3.084, 14.868], [6.712, 10.065, 20.165], [1.436, 7.595, 18.313], [1.456, 8.414, 22.724], [8.456, 3.167, 22.744], [8.454, 4.541, 24.213], [1.457, 1.727, 24.264], [8.279, 7.416, 18.935], [4.956, 8.414, 22.724], [8.376, 2.22, 18.822], [-0.311, 9.972, 20.147], [4.926, 2.07, 18.908], [4.887, 7.415, 19.007], [3.362, 4.781, 20.147], [3.0, 10.175, 20.09], [6.705, 5.833, 23.839], [3.205, 5.834, 23.838], [5.037, 8.63, 20.576], [8.455, 6.982, 24.259], [4.954, 9.788, 24.191], [8.539, 5.896, 20.225], [1.454, 4.541, 24.213], [4.957, 3.166, 22.745], [2.865, 0.953, 12.096], [4.895, 0.633, 20.347], [9.677, 0.444, 18.181], [-0.295, 5.833, 23.837], [6.546, 6.232, 18.667], [3.204, 4.574, 22.259], [-0.294, 0.577, 23.827], [3.402, 8.923, 18.384], [8.32, 8.678, 20.635], [1.157, 9.592, 17.301], [-0.295, 4.575, 22.258], [4.955, 4.542, 24.213], [6.706, 4.575, 22.258], [1.567, 8.586, 20.45], [-0.294, 2.052, 22.449], [8.458, 9.786, 24.192], [1.454, 6.983, 24.258], [5.061, 1.799, 16.784], [3.206, 7.297, 22.442], [-0.295, 7.296, 22.441], [8.456, 8.412, 22.724], [6.697, 0.94, 18.603], [4.935, 3.4, 20.59], [1.458, 3.166, 22.744], [8.457, 1.726, 24.266], [6.705, 7.296, 22.441], [6.708, 2.051, 22.45], [0.652, 5.793, 18.866], [3.127, 1.194, 18.558], [-0.31, 4.616, 20.115], [4.959, 1.726, 24.266], [1.457, 9.788, 24.192], [-0.405, 8.353, 18.85], [8.503, 0.724, 20.312], [3.201, 9.822, 22.239], [4.99, 6.721, 16.626], [0.899, 1.371, 16.588], [6.636, 3.498, 18.569], [8.891, 6.609, 17.237], [5.28, 9.146, 15.954], [1.609, 7.391, 11.656], [7.515, 4.908, 15.659], [1.552, 3.482, 17.444], [3.09, 6.436, 18.944], [5.615, 7.691, 15.659], [7.216, 0.172, 16.474], [8.284, 2.256, 16.644], [1.275, 7.015, 16.305], [-0.38, 10.148, 13.423], [9.598, 10.086, 15.893], [5.366, 4.093, 16.429], [9.871, 1.709, 14.029], [5.08, 7.348, 14.22], [3.282, 0.094, 16.535], [0.422, 3.873, 15.198], [0.079, 0.129, 16.944], [3.625, 9.063, 12.821]]}, "notes_on_the_results": {"known_limit": "Where our DFT code holds a lanthanide's 4f shell in the core, it uses pslibrary's PAW files with an added f projector. That projector was set by agreement with VASP, so a repeat in VASP isn't wholly independent. "}, "run_times": ["melt and quench of 2 cells with the learned potential PET-MAD, 64 runs (166 atoms): 2,110 to 5,185 s each on 4 vCPUs (AMD EPYC, Intel Xeon).", "r²SCAN relaxation in our DFT code, 127 runs (166 atoms): 153 to 1,042 s each on 16 vCPUs (AMD EPYC, Intel Xeon).", "HSE06 single point in our DFT code, 4 runs (166 atoms): 473 to 722 s each on 16 vCPUs (AMD EPYC)."]}